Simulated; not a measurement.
{"formula": "Hf4RhPd3", "space_group": "Pm", "property": "relaxed structure and formation energy", "method": {"name": "r²SCAN", "program": "dft", "known_error": "On alloys and other crystals with few anions or none in our tests, it missed measured formation enthalpies by 0.05 eV per atom and volumes by 1.5% on average. Its competing phases and elements may have used any of our builds. Put on one zero, their energies agreed within 0.13 meV per atom in nine of ten, but about one magnetic run in fifty ended in another state."}, "notes": ["A learned potential took the relaxation's first steps, and DFT finished it. No distortion of lower symmetry was looked for, except any that an order of spins or orbitals brings, so the crystal may be unstable against one.", "The values with spin–orbit coupling rest on a further run, with no atom moved. All the others leave it out.", "The hull is built from a list of measured and predicted phases of these elements, in the same method. Most of those were relaxed by a learned potential and then loosely by DFT, which in a few left the potential's cell as it was.", "In our tests the cohesive energies of 22 transition metals missed by 0.4 eV per atom on average, and a compound carries its elements' errors in proportion.", "The states at the Fermi level are averaged over about 0.1 eV.", "A label such as Hf1 counts that element's sites, in the structure's order.", "The formation energy is relative to hcp Hf, fcc Rh and fcc Pd (ferromagnetic in r²SCAN, unlike the real metal; the moments lower that metal by about 10 meV per Pd atom).", "Our list of phases has no other structure of this formula, so none was compared."], "structure": {"cell": {"a": 5.402, "b": 4.404, "c": 6.147, "beta": 90.31}, "sites": [["Hf", "1a", 0, 0, 0], ["Hf", "1a", 0.2268, 0, 0.5027], ["Hf", "1b", 0.5119, 0.5, 0.1467], ["Hf", "1b", 0.7109, 0.5, 0.6598], ["Rh", "1a", 0.5239, 0, 0.8749], ["Pd", "1a", 0.7087, 0, 0.3768], ["Pd", "1b", 0.0236, 0.5, 0.2873], ["Pd", "1b", 0.1995, 0.5, 0.7805]], "relaxed_in": "r²SCAN", "before_relaxation": {"source": "a guess, made by putting other elements into another crystal's structure, and relaxing or resizing it with learned potentials", "space_group": "Pm", "cell": {"a": 5.299, "b": 4.458, "c": 6.203, "beta": 90.21}, "sites": [["Hf", "1a", 0, 0, 0], ["Hf", "1a", 0.2245, 0, 0.5037], ["Hf", "1b", 0.5069, 0.5, 0.142], ["Hf", "1b", 0.7112, 0.5, 0.6527], ["Rh", "1a", 0.5263, 0, 0.8695], ["Pd", "1a", 0.7048, 0, 0.3703], ["Pd", "1b", 0.0218, 0.5, 0.289], ["Pd", "1b", 0.198, 0.5, 0.7799]]}}, "values": {"formation_energy_eV_per_atom": -0.736, "energy_above_hull_meV_per_atom": 14, "cohesive_energy_eV_per_atom": 6.13, "band_gap_eV": 0.0, "states_at_fermi_level_per_eV_per_atom": 0.69, "unenhanced_sommerfeld_coefficient_mJ_per_K2_per_mol_of_atoms": 1.63, "density_g_per_cm3": 12.9, "volume_Å3_per_atom": 18.28, "magnetic_order": "none", "formation_energy_with_spin_orbit_eV_per_atom": -0.739, "band_gap_with_spin_orbit_eV": 0.0, "states_at_fermi_level_with_spin_orbit_per_eV_per_atom": 0.7, "dimensions_of_bonding": 3, "is_polar": true, "nearest_neighbours_Å": {"Hf–Rh": 2.68, "Hf–Pd": 2.72}, "neighbours": {"Hf1": "2 Rh at 2.68 and 2.94 Å, 5 Pd (2 at 2.80, 1 at 2.81 and 2 at 2.83 Å) and 8 Hf at 3.30 to 3.64 Å", "Hf2": "6 Pd (1 at 2.72, 4 at 2.79 and 1 at 2.90 Å), 1 Rh at 2.79 Å and 6 Hf at 3.30 to 3.55 Å", "Hf3": "2 Rh at 2.77 Å, 5 Pd at 2.78 to 2.89 Å and 8 Hf at 3.19 to 3.64 Å", "Hf4": "5 Pd at 2.74 to 2.86 Å, 2 Rh at 2.76 Å and 6 Hf at 3.19 to 3.55 Å", "Rh": "7 Hf at 2.68 to 2.94 Å and 4 Pd (2 at 2.87, 1 at 3.23 and 1 at 3.24 Å)", "Pd1": "7 Hf at 2.72 to 2.90 Å, 2 Pd at 2.84 Å and 2 Rh at 3.23 and 3.24 Å", "Pd2": "7 Hf at 2.78 to 2.89 Å and 4 Pd (2 at 2.84, 1 at 3.17 and 1 at 3.26 Å)", "Pd3": "7 Hf at 2.74 to 2.86 Å, 2 Rh at 2.87 Å and 2 Pd at 3.17 and 3.26 Å"}, "lowest_mixture_of_other_formulas": [{"formula": "HfPd", "space_group": "Cmcm", "share_of_atoms": 0.75, "formation_energy_eV_per_atom": -0.684, "structure_is_from": "the Materials Project"}, {"formula": "HfRh", "space_group": "Cmcm", "share_of_atoms": 0.25, "formation_energy_eV_per_atom": -0.946, "structure_is_by_analogy": true}], "energy_above_that_mixture_meV_per_atom": 14}, "notes_on_the_results": {"notes": ["The relaxed crystal is itself among the listed phases, one built by analogy with a form of RhPd₃Ge₄.", "No lower state came from starting with parallel or opposed spins."]}, "run_times": {"relaxation_and_ground_state": ["The learned potential PET-MAD, first guess at the structure, which DFT may not use (8 atoms): 14 s on 4 vCPUs (AMD EPYC).", "r²SCAN single point, 12 runs (8 atoms): from 18 s (224 k-points, light settings) to 81 s (224 k-points, spin-polarised, light settings) on 4 vCPUs, summing to 8.9 min.", "r²SCAN single point (8 atoms, 576 k-points): 19 s on 16 vCPUs (AMD EPYC).", "r²SCAN relaxation (8 atoms, 240 k-points, 7 steps): 24 s on 16 vCPUs (AMD EPYC).", "r²SCAN single point with band energies (8 atoms, 300 k-points, bands at 420 k-points): 30 s on 16 vCPUs (AMD EPYC).", "r²SCAN single point with density of states (8 atoms, 160 k-points, 1,280-point k-mesh for the density of states): 14 s on 16 vCPUs (AMD EPYC).", "r²SCAN+SOC single point with density of states (8 atoms, 160 k-points, 1,280-point k-mesh for the density of states): 70 s on 16 vCPUs (AMD EPYC).", "Together these used 78 vCPU-minutes."]}}